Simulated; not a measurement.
{"formula": "MnCr2SnO6", "space_group": "R3", "property": "band gap and magnetic moments under pressure", "method": {"name": "r²SCAN+U (U = 1.7 eV on Mn and 1 eV on Cr), from cells of slightly less and more volume with the shape and atoms relaxed, at 0 K", "program": "dft", "known_error": "In our tests of r²SCAN on nine mostly stiff crystals without moments, the gap's dE/d ln V was on average 1.0 eV from the measured one and its dE/dP 7 meV per GPa, though a soft crystal's error per GPa can be many times that, and those tests say nothing of a magnet's slopes."}, "notes": ["The slopes leave out spin–orbit coupling, which can change them.", "The remaining notes are on the crystal's structure and ground state.", "In our tests on oxides, the gap in r²SCAN with a U missed measured ones by 0.5 eV on average, and was about as often too wide as too narrow.", "r²SCAN+U can choose the wrong magnetic order, or give one to a crystal that really has none."], "caution": "Some of these results are doubtful; see the notes after them.", "values": {"gap_slope_with_pressure_meV_per_GPa": 12.7, "gap_slope_with_log_volume_eV": -2.49, "least_direct_gap_slope_with_log_volume_eV": -0.11, "log_moment_slope_with_log_volume": 0.2, "hydrostatic_bulk_modulus_GPa": 196}, "structure": {"cell": {"a": 5.184, "c": 13.836}, "sites": [["Mn", "3a", 0, 0, 0], ["Cr", "3a", 0, 0, 0.2136], ["Cr", "3a", 0, 0, 0.7147], ["Sn", "3a", 0, 0, 0.5099], ["O", "9b", 0.0369, 0.3497, 0.7872], ["O", "9b", 0.0584, 0.7022, 0.2837]], "relaxed_in": "r²SCAN+U (U = 1.7 eV on Mn and 1 eV on Cr)", "starting_structure": "a calculated one from the Alexandria database"}, "ground_state": {"method": "r²SCAN+U", "program": "dft", "energy_above_hull_meV_per_atom": 81, "band_gap_eV": 2.17, "band_gap_with_spin_orbit_eV": 2.17, "magnetic_order": "ferrimagnetic"}, "notes_on_the_results": {"notes": ["With 2% less and more volume (steps of 0.02 in ln V), and the shape and atoms relaxed, in the same magnetic order, the pressure changes by +4.08 and −3.75 GPa, which is a bulk modulus of 196 GPa. Each 1% of volume changes a by 0.27% and c by 0.46%.", "The r²SCAN+U gap changes by +51 meV when squeezed and by −49 meV when stretched, so dE/d ln V is −2.49 eV and dE/dP is 12.7 meV per GPa.", "The least direct gap changes by +1 meV when squeezed and by −3 meV when stretched, so its dE/d ln V is −0.11 eV and its dE/dP is 0.5 meV per GPa. The two sides differ, so that slope is rough.", "The integral of the spin density's size, which is 1.09 μB per atom, changes by −0.39% when squeezed and by +0.40% when stretched, so d ln m/d ln V is 0.20. The net moment doesn't change.", "A slope of under 1 eV in the volume is within the method's error, so even its sign is unsure."]}, "run_times": {"this_property": ["r²SCAN+U relaxation in a fixed cell, 5 runs (10 atoms, 7×7×7 k-mesh, spin-polarised): from 11 s (1 step) to 19 s (4 steps) on 16 vCPUs (AMD EPYC), summing to 76 s.", "r²SCAN+U single point with band energies, 3 runs (10 atoms, 7×7×7 k-mesh, spin-polarised): from 12 s (bands at 44 k-points) to 14 s (bands at 54 k-points) on 16 vCPUs (AMD EPYC), summing to 39 s.", "Together these used 31 vCPU-minutes."]}}